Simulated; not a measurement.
{"capacitor": "A film of wurtzite AlN (0001), 8 cation planes thick, at the polar bulk's lattice, between Pt(111) electrodes, with 1/3 N removed for each outermost cation at the top face", "model": "It's a periodic stack at 0 K, which starts as one domain with abrupt, coherent interfaces, though the search may move their outermost anions. One slab of the electrode joins the film's top to the next image's bottom, which shorts the capacitor. The cell's area is 25.0 Å², each plane has 3 of the film's cations, and the electrodes are strained onto it. Unless a change is named, the film starts stoichiometric, in whole bilayers. Polarisation is counted from the flat, layered form's, so it points to the metal-polar face.", "method": "Plane-wave PAW DFT in VASP 6.6.1 at 520 eV, with 6 irreducible k-points, Gaussian smearing of 0.15 eV and no spin. For each face the learned potential PET-MAD proposed structures, from a basin-hopping search of the registry and the outermost atoms' places, at one orientation of the electrode. Where it found several low ones, they were ranked by three DFT steps each, in a film of 6 cation planes whose middle was held as in the bulk. The whole stack's atoms and its third cell vector were then relaxed in r²SCAN+rVV10, with PET-MAD proposing the steps. Every other method is a single point on that structure. A barrier is the distance from the Fermi level to the film's band edge, extrapolated to its outermost cations along the straight line of the electrostatic potential at its middle's atoms, whose slope is the field. In a polar (001) fluorite that line is fitted with a tail from each face, which falls to 31% a plane, so its field is the one that the middle would have without the faces' distortions. r²SCAN+rVV10's edges are those of a crystal that repeats the film's middle, on a Γ-centred mesh and without spin–orbit coupling. Each other method's edges are those, moved by its difference from r²SCAN+rVV10 in the bulk. r²SCAN+rVV10, PBEsol, LDA and RPBE, whose gaps are too small, are each self-consistent in the whole stack, as is TASK, whose gap is wider. The values with HSE06's edges keep r²SCAN+rVV10's potential and Fermi level in the stack. The polarisation is the Berry phase of the crystal that repeats the middle, and the displacement field adds the electrons' response to the film's field, by PBEsol's optical permittivity. A layer's offset is null where it lacks a fifth or more of the bulk's anions. A contact is a pair within 1.2 times the sum of its covalent radii, and isn't a bond where anions lie between two metals.", "known_errors": "These ideal interfaces miss our marks against measured ones, which are rough, oxidised and full of defects. Our 52 barriers with HSE06's edges are a mean of 0.6 eV (28%) off, counting three that we couldn't calculate as wholly wrong, and their changes between electrodes 0.47 eV (94%), with 71% of signs right. In GaN the Fermi level always came out too near the valence band, by up to 1.2 eV. In our own tests, HSE06 in the whole stack differed from its edges alone by a mean of 0.15 eV, and by up to 0.7 (25%). An electrode twice as thick moved two stacks' barriers by up to 0.07 eV (3%), and Quantum ESPRESSO matched VASP's PBEsol barriers to a mean of 0.01 eV (under 1%). The barriers' changes on switching also miss our mark. Eight are a mean of 0.7 eV (130%) from measured ones, which is worse than guessing no change. SrRuO₃'s screening length on BaTiO₃ is 2.1 and 3.4 times two measured ones. An electrode twice as thick moved two stacks' changes by 0.05 eV (14 and 10%). The four built-in voltages that we checked against measurements were a mean of 1.3 V (about 190%) off, and two had the wrong sign. These energies have no measured values to be checked against. Faces of nearly the same energy can have very different barriers, and the search can miss a lower one. Between HfO₂, Hf₀.₅Zr₀.₅O₂ and ZrO₂ on one electrode, beyond the usual shift between those films, 30% of the barriers differed by over 0.25 eV (14% of their mean), and the worst by 2.5 eV, which can reverse the change on switching. So such a difference may come from the face that was found, and not from the film or electrode.", "numerical_checks": {"polarised_upwards": "The relaxation took 5 DFT points, and left a largest force of 0.023 eV/Å. A single point with spin ended with no moment over 0.05 µB. A finer k-mesh moves PBEsol's barriers by up to 0.012 eV (0.3% of its gap), and the voltage across the film from -1.829 to -1.821 V (by 0%).", "polarised_downwards": "The relaxation took 8 DFT points, and left a largest force of 0.017 eV/Å. A single point with spin ended with no moment over 0.05 µB. A finer k-mesh moves PBEsol's barriers by up to 0.016 eV (0.4% of its gap), and the voltage across the film from -0.485 to -0.504 V (by 4%)."}, "doubts": ["Some of these results are doubtful; see the notes after them."], "the_film's_bulk": {"lattice": "stress-free", "atoms_in_its_cell": 4, "that_cell's_r²SCAN+rVV10_edges_A": [3.101, 3.101, 4.968], "angles_deg": [90.0, 90.0, 120.0], "gaps_eV": {"r²SCAN+rVV10": 4.93, "PBEsol": 4.22, "LDA": 4.32, "RPBE": 4.34, "TASK": 6.01, "HSE06": 5.67}, "the_polar_phase's_r²SCAN+rVV10_polarisation_across_the_film_uC_per_cm2": 135.2, "its_PBEsol_optical_permittivity": 4.7}, "the_electrodes": {"crystal": "fcc Pt", "face": "Pt(111)", "r²SCAN+rVV10_bulk_a_b_c_A": [3.935, 3.935, 3.935], "principal_strains_to_fit_the_film_percent": [-3.5, -3.5], "atomic_planes": 5, "atoms_in_its_first_plane": {"Pt": 4}}, "on_switching": {"about": "Each polarity has its own lowest interfaces, so these include any change in their bonding or registry, which a real electrode may not follow. The effective screening length is ε₀ times the barrier's change over the displacement field's, and is negative where that bonding outweighs the imperfect screening.", "the_bottom_electrode": {"electron_barrier_with_the_polarisation_pointing_away_less_towards_it_eV": {"r²SCAN+rVV10": 0.0, "PBEsol": 0.01, "LDA": 0.04, "RPBE": 0.0, "TASK": -0.01, "the_methods_agree_in_sign": "too close to tell", "PBEsol_on_a_finer_k-mesh": 0.0}, "r²SCAN+rVV10_effective_screening_length_A": 0.0}, "the_top_electrode": {"electron_barrier_with_the_polarisation_pointing_away_less_towards_it_eV": {"r²SCAN+rVV10": 1.49, "PBEsol": 1.34, "LDA": 1.37, "RPBE": 1.35, "TASK": 1.76, "the_methods_agree_in_sign": "yes", "PBEsol_on_a_finer_k-mesh": 1.32}, "r²SCAN+rVV10_effective_screening_length_A": 0.05}, "built-in_voltage_as_the_top's_electron_barrier_less_the_bottom's_interpolated_to_no_displacement_field_V": {"r²SCAN+rVV10": -1.3, "PBEsol": -1.19, "LDA": -1.21, "RPBE": -1.19, "TASK": -1.53, "the_methods_agree_in_sign": "yes"}, "mean_of_the_two_electron_barriers_upwards_less_downwards_eV": {"r²SCAN+rVV10": -0.75, "PBEsol": -0.66, "LDA": -0.67, "RPBE": -0.68, "TASK": -0.88, "the_methods_agree_in_sign": "yes"}, "energy_polarised_upwards_less_downwards_J_per_m2": {"r²SCAN+rVV10": 0.83, "PBEsol": 0.73, "LDA": 0.67, "RPBE": 0.91, "the_methods_agree_in_sign": "yes", "PBEsol_on_a_finer_k-mesh": 0.73}, "r²SCAN+rVV10_voltage_on_the_top_electrode_that_would_make_both_equally_stable_to_first_order_V": -0.32}, "what_the_change_does": {"about": "These are against the same capacitor with no change. The changed face was searched afresh, so they include any change in its reconstruction or registry, which can outweigh a small change's own effect. The N goes to N₂ at 0 K, with no zero-point energy or correction of the molecule's binding.", "without_the_change": "It stays polar, with 100% of the bulk's polarisation across its middle.", "polarised_upwards": {"outcome": "It stays polar, with 96% of the bulk's polarisation across its middle.", "shift_of_the_top's_electron_barrier_eV": {"r²SCAN+rVV10": -2.06, "PBEsol": -1.86, "LDA": -1.88, "RPBE": -1.87, "TASK": -2.44, "the_methods_agree_in_sign": "yes"}, "energy_of_the_change_eV_for_each_atom_removed": {"r²SCAN+rVV10": 3.1, "PBEsol": 2.88, "LDA": 3.21, "RPBE": 2.29, "the_methods_agree_in_sign": "yes", "PBEsol_on_a_finer_k-mesh": 2.92}}, "polarised_downwards": {"outcome": "It stays polar, with 101% of the bulk's polarisation across its middle.", "shift_of_the_top's_electron_barrier_eV": {"r²SCAN+rVV10": -0.58, "PBEsol": -0.55, "LDA": -0.56, "RPBE": -0.54, "TASK": -0.68, "the_methods_agree_in_sign": "yes"}, "energy_of_the_change_eV_for_each_atom_removed": {"r²SCAN+rVV10": 1.8, "PBEsol": 1.75, "LDA": 2.16, "RPBE": 0.86, "the_methods_agree_in_sign": "yes", "PBEsol_on_a_finer_k-mesh": 1.78}}}, "polarised_upwards": {"outcome": "It stays polar, with 96% of the bulk's polarisation across its middle.", "between_the_outermost_cation_planes_A": 17.63, "barriers_at_the_bottom_and_top_eV": {"HSE06's edges on r²SCAN+rVV10's line-up": {"for_electrons": [3.5, 1.5], "for_holes": [2.11, 4.11]}, "r²SCAN+rVV10": {"for_electrons": [3.41, 1.41], "for_holes": [1.46, 3.46]}, "PBEsol": {"for_electrons": [2.92, 1.09], "for_holes": [1.24, 3.07]}, "LDA": {"for_electrons": [3.03, 1.15], "for_holes": [1.23, 3.11]}, "RPBE": {"for_electrons": [2.98, 1.15], "for_holes": [1.3, 3.13]}, "TASK": {"for_electrons": [4.31, 1.96], "for_holes": [1.63, 3.99]}, "PBEsol_on_a_finer_k-mesh": {"for_electrons": [2.92, 1.1], "for_holes": [1.24, 3.06]}}, "upward_field_in_the_film_MV_per_cm": {"r²SCAN+rVV10": -11.4, "PBEsol": -10.4, "LDA": -10.6, "RPBE": -10.4, "TASK": -13.4}, "r²SCAN+rVV10_in_the_middle": {"upward_polarisation_of_its_structure_at_no_field_uC_per_cm2": 129.4, "upward_displacement_field_uC_per_cm2": 124.6, "strain_across_the_film_percent": -0.5}, "r²SCAN+rVV10_cation_planes_from_the_bottom": {"height_A": [0.0, 2.48, 4.95, 7.42, 9.89, 12.37, 14.83, 17.63], "cations'_offset_above_their_layer's_anions_A": [0.48, 0.55, 0.56, 0.56, 0.56, 0.56, 0.55, null], "that_offset_in_the_bulk_A": [0.59, 0.59, 0.59, 0.59, 0.59, 0.59, 0.59, 0.59], "states_at_the_Fermi_level_per_eV_and_cation": [0.0062, 0.0011, 0.00011, 3.3e-05, 0.00012, 0.0013, 0.01, 0.026], "cations'_mean_Bader_charge_e": [2.4, 2.4, 2.4, 2.4, 2.4, 2.4, 2.35, 2.26]}, "r²SCAN+rVV10_interfaces": {"bottom": {"outermost_cations_to_the_electrode's_first_plane_A": 2.62, "that_plane's_buckling_A": 0.34, "outermost_non-metals'_heights_beyond_those_cations_A": {"N": [0.47, 0.47, 0.5]}, "contacts_from_the_film_to_the_electrode": [{"pair": "N–Pt", "per_nm2": 12.0, "shortest_and_mean_A": [2.17, 2.18]}, {"pair": "Al–Pt", "per_nm2": 28.0, "shortest_and_mean_A": [2.75, 2.99]}], "Bader_charge_of_the_electrode's_nearer_half_e_per_nm2": 1.04, "outermost_non-metals'_mean_Bader_charges_e": {"N": -1.96}, "search": "PET-MAD relaxed 192 structures, and DFT tried 2. In J/m² over the chosen one they had 0.00, 0.04 in r²SCAN+rVV10, roughly, and 0.00, 0.05 on PET-MAD."}, "top": {"outermost_cations_to_the_electrode's_first_plane_A": 2.06, "that_plane's_buckling_A": 1.21, "outermost_non-metals'_heights_beyond_those_cations_A": {"N": [-0.88, -0.88]}, "contacts_from_the_film_to_the_electrode": [{"pair": "Al–Pt", "per_nm2": 24.0, "shortest_and_mean_A": [2.39, 2.41]}], "Bader_charge_of_the_electrode's_nearer_half_e_per_nm2": -13.35, "outermost_non-metals'_mean_Bader_charges_e": {"N": -2.44}, "search": "PET-MAD relaxed 192 structures, and DFT tried 4. In J/m² over the chosen one they had 0.00, 0.32, 0.40, 0.24 in r²SCAN+rVV10, roughly, and 0.00, 0.05, 0.16, 0.28 on PET-MAD."}}, "r²SCAN+rVV10_structure": {"formula": "N23Al24Pt20", "cell_A": [[0.0, 5.371, 0.0], [-4.651, 2.685, 0.0], [-1.286, -0.445, 32.194]], "atoms_x_y_z_A": "Pt -1.80 5.91 -5.16; Pt -4.18 4.55 -5.11; Pt -1.80 3.26 -4.97; Pt -4.11 7.25 -4.97; Pt -2.99 5.22 -2.87; Pt -0.78 1.14 -2.56; Pt -0.57 3.81 -2.53; Pt -3.02 2.66 -2.53; N -1.40 6.14 -0.50; N -3.01 3.36 -0.47; N -4.61 6.14 -0.47; Al -3.01 5.22 -0.12; Al -4.56 7.90 0.06; Al -1.46 2.53 0.06; N -3.01 5.21 1.86; N -4.56 7.90 1.96; N -1.46 2.53 1.96; Al -3.01 3.44 2.48; Al -4.55 6.10 2.48; Al -1.47 6.10 2.49; N -3.01 3.43 4.39; N -4.55 6.10 4.39; N -1.47 6.10 4.40; Al -4.56 7.90 4.94; Al -1.46 2.53 4.94; Al -3.01 5.21 4.97; N -4.56 7.89 6.86; N -1.46 2.52 6.86; N -3.01 5.21 6.88; Al -1.46 6.11 7.42; Al -3.01 3.42 7.42; Al -4.57 6.10 7.42; N -1.46 6.10 9.34; N -3.01 3.41 9.34; N -4.57 6.10 9.34; Al -4.56 7.89 9.89; Al -3.01 5.21 9.89; Al -1.46 2.52 9.90; N -4.57 7.89 11.80; N -3.01 5.21 11.80; N -1.46 2.52 11.83; Al -1.46 6.09 12.37; Al -3.03 3.42 12.37; Al -4.55 6.11 12.37; N -3.02 3.42 14.28; N -4.56 6.10 14.28; N -1.46 6.09 14.29; Al -1.46 2.52 14.68; Al -4.56 7.89 14.91; Al -3.02 5.21 14.91; N -4.56 7.89 16.75; N -3.01 5.21 16.75; Al -1.46 5.80 17.62; Al -3.27 3.57 17.63; Al -4.30 6.25 17.64; Pt -1.46 2.51 18.78; Pt -1.44 5.16 19.96; Pt -3.79 3.87 19.99; Pt -3.74 6.55 20.00; Pt -0.67 1.17 22.28; Pt -0.66 3.83 22.33; Pt -2.97 5.19 22.33; Pt -2.98 2.51 22.34; Pt -4.25 4.75 24.68; Pt -1.91 6.10 24.70; Pt -1.92 3.41 24.77; Pt -4.24 7.43 24.79"}}, "polarised_downwards": {"outcome": "It stays polar, with 101% of the bulk's polarisation across its middle.", "between_the_outermost_cation_planes_A": 17.46, "barriers_at_the_bottom_and_top_eV": {"HSE06's edges on r²SCAN+rVV10's line-up": {"for_electrons": [3.51, 2.99], "for_holes": [2.17, 2.69]}, "r²SCAN+rVV10": {"for_electrons": [3.41, 2.9], "for_holes": [1.53, 2.04]}, "PBEsol": {"for_electrons": [2.91, 2.43], "for_holes": [1.32, 1.8]}, "LDA": {"for_electrons": [2.99, 2.52], "for_holes": [1.34, 1.81]}, "RPBE": {"for_electrons": [2.98, 2.5], "for_holes": [1.37, 1.85]}, "TASK": {"for_electrons": [4.32, 3.72], "for_holes": [1.7, 2.3]}, "PBEsol_on_a_finer_k-mesh": {"for_electrons": [2.93, 2.42], "for_holes": [1.3, 1.81]}}, "upward_field_in_the_film_MV_per_cm": {"r²SCAN+rVV10": -2.9, "PBEsol": -2.8, "LDA": -2.7, "RPBE": -2.8, "TASK": -3.5}, "r²SCAN+rVV10_in_the_middle": {"upward_polarisation_of_its_structure_at_no_field_uC_per_cm2": -136.6, "upward_displacement_field_uC_per_cm2": -137.8, "strain_across_the_film_percent": 0.2}, "r²SCAN+rVV10_cation_planes_from_the_bottom": {"height_A": [0.0, 2.53, 5.01, 7.5, 9.99, 12.48, 14.97, 17.46], "cations'_offset_above_their_layer's_anions_A": [-0.63, -0.6, -0.6, -0.6, -0.6, -0.6, -0.59, null], "that_offset_in_the_bulk_A": [-0.59, -0.59, -0.59, -0.59, -0.59, -0.59, -0.59, -0.59], "states_at_the_Fermi_level_per_eV_and_cation": [0.0051, 0.0029, 0.00028, 5e-05, 1.9e-05, 0.0001, 0.00086, 0.013], "cations'_mean_Bader_charge_e": [2.35, 2.4, 2.4, 2.4, 2.4, 2.4, 2.4, 2.33]}, "r²SCAN+rVV10_interfaces": {"bottom": {"outermost_cations_to_the_electrode's_first_plane_A": 2.37, "that_plane's_buckling_A": 0.07, "outermost_non-metals'_heights_beyond_those_cations_A": {"N": [-0.66, -0.66, -0.58]}, "contacts_from_the_film_to_the_electrode": [{"pair": "Al–Pt", "per_nm2": 20.0, "shortest_and_mean_A": [2.5, 2.69]}], "Bader_charge_of_the_electrode's_nearer_half_e_per_nm2": -6.9, "outermost_non-metals'_mean_Bader_charges_e": {"N": -2.36}, "search": "PET-MAD relaxed 192 structures, and DFT tried 2. In J/m² over the chosen one they had 0.00, 0.01 in r²SCAN+rVV10, roughly, and 0.00, 0.01 on PET-MAD."}, "top": {"outermost_cations_to_the_electrode's_first_plane_A": 2.39, "that_plane's_buckling_A": 1.4, "outermost_non-metals'_heights_beyond_those_cations_A": {"N": [0.42, 0.42]}, "contacts_from_the_film_to_the_electrode": [{"pair": "N–Pt", "per_nm2": 8.0, "shortest_and_mean_A": [2.15, 2.15]}, {"pair": "Al–Pt", "per_nm2": 32.0, "shortest_and_mean_A": [2.41, 2.76]}], "Bader_charge_of_the_electrode's_nearer_half_e_per_nm2": -5.35, "outermost_non-metals'_mean_Bader_charges_e": {"N": -1.98}, "search": "PET-MAD relaxed 192 structures, and DFT tried 2. In J/m² over the chosen one they had 0.00, 0.21 in r²SCAN+rVV10, roughly, and 0.00, 0.17 on PET-MAD."}}, "r²SCAN+rVV10_structure": {"formula": "N23Al24Pt20", "cell_A": [[0.0, 5.371, 0.0], [-4.651, 2.685, 0.0], [0.306, -0.276, 32.222]], "atoms_x_y_z_A": "Pt -1.29 4.61 -7.37; Pt -3.61 3.26 -7.37; Pt -1.27 1.93 -7.20; Pt -3.62 5.95 -7.12; Pt -2.32 4.12 -4.90; Pt -4.65 2.78 -4.89; Pt -2.36 1.43 -4.79; Pt -0.03 2.77 -4.76; Pt -1.50 5.36 -2.40; Pt -1.48 2.68 -2.40; Pt -3.82 4.02 -2.34; Pt -3.82 6.72 -2.33; Al -0.04 2.01 -0.02; Al -3.20 2.02 0.01; Al -1.62 4.73 0.01; N -1.62 2.92 0.58; N -0.07 0.24 0.66; N -3.17 5.60 0.66; Al -1.62 2.91 2.50; Al -0.07 0.23 2.54; Al -3.17 5.60 2.54; N -3.17 2.02 3.12; N -1.62 4.70 3.12; N -0.08 2.02 3.13; Al -3.17 2.02 5.01; Al -1.62 4.70 5.01; Al -0.07 2.02 5.01; N -0.07 0.23 5.61; N -3.17 5.60 5.61; N -1.62 2.91 5.61; Al -0.07 0.23 7.50; Al -3.17 5.60 7.50; Al -1.62 2.91 7.50; N -3.17 2.02 8.10; N -1.62 4.70 8.10; N -0.07 2.02 8.10; Al -3.17 2.02 9.99; Al -1.62 4.71 9.99; Al -0.07 2.02 10.00; N -3.17 5.60 10.58; N -0.07 0.23 10.59; N -1.63 2.92 10.59; Al -3.17 5.60 12.47; Al -0.08 0.23 12.49; Al -1.63 2.92 12.49; N -0.07 2.03 13.05; N -3.18 2.01 13.09; N -1.63 4.71 13.09; Al -0.06 2.03 14.94; Al -3.17 2.01 14.99; Al -1.64 4.72 14.99; N -0.07 0.26 15.52; N -1.60 2.91 15.52; N -3.20 5.59 15.63; Al -1.65 2.94 17.39; Al -0.07 0.21 17.40; Al -3.17 5.61 17.60; N -3.17 2.06 17.88; N -1.59 4.70 17.88; Pt -0.31 1.89 19.10; Pt -0.88 4.54 19.90; Pt -2.96 2.75 19.91; Pt -3.12 5.64 20.51; Pt -2.20 3.60 22.35; Pt -4.52 7.62 22.35; Pt -4.52 4.94 22.65; Pt -2.15 6.31 22.74"}}, "notes_on_the_results": {"doubts": ["With the film polarised upwards, the bottom electrode's planes 1 and 2, counted from the film, slid over the next by up to 0.8 Å, out of its crystal's stacking.", "With the film polarised upwards, the top electrode's plane 2, counted from the film, slid over the next by 0.5 Å, out of its crystal's stacking.", "With the film polarised upwards, the top electrode's plane 1, counted from the film, rearranged, with atoms 0.5 Å (rms) from its crystal's sites.", "With the film polarised downwards, the bottom electrode's plane 2, counted from the film, slid over the next by 0.7 Å, out of its crystal's stacking.", "With the film polarised downwards, the top electrode's plane 2, counted from the film, slid over the next by 0.8 Å, out of its crystal's stacking.", "With the film polarised downwards, the top electrode's plane 1, counted from the film, rearranged, with atoms 0.6 Å (rms) from its crystal's sites.", "In the capacitor that it's compared with, the bottom electrode's planes 1 and 2, counted from the film, slid over the next by up to 0.8 Å, out of its crystal's stacking.", "In the capacitor that it's compared with, the top electrode's plane 2, counted from the film, slid over the next by 0.7 Å, out of its crystal's stacking."]}, "run_times": ["r²SCAN+rVV10 relaxation of the film's bulk crystal in VASP (4 atoms): 126 s on 32 vCPUs (AMD EPYC).", "r²SCAN+rVV10, PBEsol, LDA, RPBE, TASK band edges of the film's bulk crystal in VASP (4 atoms): 22 s on 32 vCPUs (AMD EPYC).", "HSE06 band edges of the film's bulk crystal in VASP (4 atoms): 49 s on 32 vCPUs (AMD EPYC).", "r²SCAN+rVV10 Berry phases and PBEsol optical permittivity of the film's bulk crystal in VASP (4 atoms): 206 s on 32 vCPUs (Intel Xeon).", "r²SCAN+rVV10 relaxation of an electrode's bulk crystal in VASP (4 atoms): 309 s on 16 vCPUs (AMD EPYC).", "r²SCAN+rVV10 relaxation and single points of a molecule in VASP (2 atoms): 178 s on 16 vCPUs (AMD EPYC).", "search for an interface's structure with the learned potential PET-MAD, 4 runs (43 to 44 atoms): 232 to 323 s each on 32 vCPUs (AMD EPYC).", "first relaxation of a capacitor with the learned potential PET-MAD, 12 runs (55 to 68 atoms): 11 to 21 s each on 8 vCPUs (AMD EPYC, Intel Xeon).", "r²SCAN+rVV10 relaxation of a capacitor in VASP, with steps from PET-MAD, 12 runs (55 to 68 atoms): 400 to 1,556 s each on 32 vCPUs (AMD EPYC, Intel Xeon).", "r²SCAN+rVV10 single point of a capacitor in VASP, with Bader charges by critic2, 3 runs (67 to 68 atoms): 272 to 344 s each on 32 vCPUs (AMD EPYC, Intel Xeon).", "PBEsol, LDA, RPBE single points of a capacitor in VASP, 3 runs (67 to 68 atoms): 221 to 282 s each on 32 vCPUs (AMD EPYC).", "PBEsol single point of a capacitor in VASP, 3 runs (67 to 68 atoms): 221 to 287 s each on 32 vCPUs (AMD EPYC).", "r²SCAN+rVV10 single point of a capacitor with spin in VASP, 3 runs (67 to 68 atoms): 605 to 797 s each on 32 vCPUs (AMD EPYC, Intel Xeon).", "TASK single point of a capacitor in VASP, 3 runs (67 to 68 atoms): 183 to 248 s each on 32 vCPUs (AMD EPYC, Intel Xeon).", "r²SCAN+rVV10 band edges and Berry phase of a crystal that repeats the film's middle in VASP, 3 runs (4 atoms): 48 to 57 s each on 32 vCPUs (AMD EPYC)."]}